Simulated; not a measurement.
{"formula": "MnCu3", "space_group": "Pm-3m", "property": "Bader charges", "method": {"name": "r²SCAN, with Bader's analysis of the density", "program": "our DFT code", "known_error": "In our tests on over 100 crystals, our DFT code's and VASP's mean charges of an element differed by 0.01 e in the median, and by about 0.3 e at most, in perchlorates, where our DFT code's match a calculation with all the electrons."}, "notes": ["A Bader charge is not an oxidation state: in a salt it's usually smaller, and in an alloy it also counts how the atoms share the space.", "Our own script averages the atoms' charges, and gives any maximum of the density on a bond between two like atoms of a non-metal or metalloid to those atoms.", "Electrons between the atoms, as in an electride, count as an atom's unless the density has a maximum there.", "The remaining notes are on the crystal's structure and ground state.", "r²SCAN can give a metal moments that are too large, or that the real one lacks, and can choose the wrong order."], "caution": "The crystal's structure or ground state is in some doubt; see the notes after the results.", "structure": {"cell": {"a": 3.673}, "sites": [["Mn", "1a", 0, 0, 0], ["Cu", "3c", 0, 0.5, 0.5]], "relaxed_in": "r²SCAN", "starting_structure": "an ordered model of a disordered alloy, made by putting other elements into a structure from the Materials Project or the Crystallography Open Database and relaxing it with the learned potential PET-OMat"}, "values": {"mean_charges_e": {"Mn": 0.69, "Cu": -0.23}, "mean_basin_volumes_Å3": {"Mn": 11.2, "Cu": 12.8}}, "ground_state": {"method": "r²SCAN", "program": "our DFT code", "energy_above_hull_meV_per_atom": 51, "magnetic_order": "antiferromagnetic"}, "notes_on_the_results": {"notes": ["The remaining notes are on the crystal's structure and ground state.", "Another structure of this formula, one from the Materials Project in space group P6_3/mmc, lies 16 meV per atom below the crystal.", "In its magnetic order, a distortion strains the crystal by up to 1.4%, which is averaged out in the structure that is given."]}, "run_times": {"this_property": ["Our DFT code, r²SCAN single point with Bader charges (8 atoms, 968 k-points, spin-polarised): 43 s on 4 vCPUs (AMD EPYC)."]}}